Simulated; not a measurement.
{"film": "Ru", "face": "Ru(0001)", "precursor": "Ru(PF3)5", "co_reactants": ["O3", "H2"], "about": "A calculated cycle of thermal atomic layer deposition (ALD), in growth on one face of the film itself, so it says nothing of nucleation on another material. Its values are calculated, and use a measurement only where they say so. The precursor and the process may never have been tried, and volatility wasn't calculated. * marks an adsorbed species, (g) a gas and (s) a solid. Formulas show which atoms are joined, and no multiple bonds.", "caveat": "In rev-vdW-DF2's tests of this slab with Cl, CO and an adatom, a finer k-mesh than the energies' moved an energy of adsorption by up to 0.01 eV (0.5%), a wider cell (where the site was the same) by 0.01 eV (0.6%), and more held layers by 0.07 eV (3.3%), where the percentages are of those energies' mean size.", "series": ["Thermal ALD on Ru(0001) with O3 and then H2, in which the metal's precursor changes", "Thermal ALD on Ru(0001) from Ru(PF3)5, in which the co-reactant changes", "Thermal ALD from Ru(PF3)5 and O3 and then H2, in which the film or its face changes"], "conditions": "Ru(PF3)5 at 10 Pa for 2 s, then O3 at 100 Pa for 10 s, then H2 at 100 Pa for 10 s, each followed by 5 s in vacuum.", "method": {"slab": "The slab was cut from the crystal at rev-vdW-DF2's lattice (a = 2.711, c = 4.276 Å), and is 6.4 Å thick, with its lowest 50% of atoms held.", "dft": "Plane-wave PAW DFT in our DFT code. Each adsorbed fragment and each step was calculated alone on a slab about 11 to 14 Å wide. Learned potentials proposed poses and paths, and rev-vdW-DF2 gave the structures and the adsorbates' harmonic vibrations. r²SCAN+rVV10, optB88-vdW and RPBE are single points on those. optB88-vdW is close kin to rev-vdW-DF2, so their agreement shows little. RPBE has no dispersion, and can leave a molecule unbound on those structures, which acts as a false barrier to its landing, so its kinetics means little for bulky precursors.", "network": "The steps were listed by rule: the loss of each ligand, the scissions of small fragments, chosen transfers of H and of ligands, and the ways to volatile products. A step outside that list may be faster. A metal complex or silane that any of our cycles doses is taken only in the pose in which it lands, even where a step makes it on the face. Some have a form that is lower by 0.2 to about 2 eV, so such a step can be far too slow.", "rates": "Harmonic transition-state theory, on the adsorbates' own modes less a saddle's lowest, with those under 50 cm⁻¹ raised to that, and ideal gases with their full entropy. There's no tunnelling, and equivalent paths count once. Diffusion and a molecule's landing in its adsorbed state are assumed to have no barrier. An atom joins or leaves a solid, with no barrier, as a bare adatom. On a flat face a lone one usually lies well above the solid, so the last ligand may leave more easily at a real step or island. A metal atom can also do so with one of the face's O, as at a kink, and in a further run with one halogen. Either can give etching, which may or may not be real. Where DFT's layers of a compound film's own elements, or of Al or Zn, gather into islands, atoms also pass straight between those and the solids, which can speed etching as well as growth, though a step's values are a lone adatom's. Other atoms first have to leave theirs.", "simulation": "Our own mean-field rate equations, with 15 sites a nm² and nothing fitted to measurements, ran from the clean face for up to 100 cycles. Residues can go on building up for thousands, so even a growth that isn't marked as still changing may later fall, or stop. By-products never return, one with a metal, Si or B but no C or H leaves no faster than its vapour pressure in that functional allows (where it isn't also a reactant, and the calculated solids and 100 Pa of O2 can make it up; RPBE's is often many powers of ten above the others', and can give false etching), and the face keeps its structure. In a cycle, residues stay on top and block the face, and a solid that their chemical potentials favour is only noted. The precursor was also run by itself, on the steps that all its cycles on this face share, and once more with its metal's carbides, nitrides, oxides and phosphides free to grow and one atomic layer of the film within reach. Any carbon of its own can also become graphite, with no barrier, in a third such run, and in no other. In those three its own O, and its N except on a nitride, are crowded as its other fragments are. No other solid has a surface of its own, so the model can miss the growth of an oxide that ends a real window. The cycles ended sooner only where they repeated exactly, or were very slow to integrate. Any others are marked as still changing if their deposit varied by over 5% plus 0.005 atoms a nm² in the last 30, unless they swing. A swing's mean can depend on the time steps. Bare foreign adatoms that are under 1e-20 a site name no solid, unless the face also holds islands of them, or bare carbon chains.", "crowding": "A fragment's binding weakens as in DFT's layers of it, or of one with the same two or more atoms other than H, and steeply beyond the densest, which a small cell can make too sharp for a large ligand. Any other, and NH3, is raised by the layer's spreading pressure times its van der Waals footprint, and if it's volatile by at most its binding. Any attraction in DFT's layers is left out, unless single atoms gather into islands. A gas with a calculated vapour pressure counts as volatile above 1e-4 Pa, a sharp switch that can itself start or stop the growth. Only this cycle's own layers lend their curves, so another cycle on this face may crowd the same fragment differently. A molecule that may lie on top of the layer takes almost no room, so one that evaporates slowly can pile up past a layer. A metal complex's saddle is raised as its reactants are, and any other by the mean of its two sides. There are no hydrogen bonds between unlike species, so NH3 and H2O are hindered too much. In 5678 of our rev-vdW-DF2 calculations of a fragment or a saddle in a layer of another, made after this rule was chosen, the mean rise was 0.52 eV, and 0.80 eV by this rule, whose mean error was 0.50 eV (77% of the rises' mean size). 40% of those layers were of O, CO, Cl or F, and 75% on pure metals. A full layer can jam, since a step's products need their whole size in it, which can give a false lack of growth. Growth can be very sensitive to those sizes: making one residue 7% smaller cut one cycle's a hundredfold, and giving fragments that differ only in H their own sizes, in place of one, moved some onsets by over 200 K, in several functionals alike. The model also assumes that H crowds only H, that bare metal atoms crowd only each other, that a co-reactant's own O, N, halogen, Si, B, Al or Zn species crowd only each other (but for O beside a halide or oxide precursor), and that all the rest crowd each other. In DFT's layers those groups do crowd each other. The assumption stands in for a real layer's defects and for reactions on top of it, so the groups' amounts can add up to more than a real face holds. One further run has a single group."}, "checks_against_measurements": ["This model missed our pass mark against published processes (70% of each outcome right, and temperatures within 50 K, better than guessing their median and 75% in order). So did an earlier version, whose cases guided its changes. It ran at its own doses, on flat faces, and is fitted to no case, but wasn't built blind to any. Growth counted, self-limited or not, at any temperature that the paper tried, unless one foreign solid stayed favoured. The figures are rev-vdW-DF2's. Its new cases are too few for a pass. Of 6 processes that grew the metal, it grew it in 3, but all of those are just old cases with one more dose. In 6 that grew an oxide or a nitride, it grew no metal, but nothing else either. For 7 precursors, its temperatures of decomposition were a mean 219 K from the published ones (42% of the absolute temperature; +162 K with its sign), or 120 K (23%; +40 K) if their carbon can become graphite, against 85 K for guessing their median. Many of the published ones are only upper bounds, and one is disputed. On the old cases, which are no test of the changes, it grew the metal in 19 of the 24 that did (RPBE in 4, and rev-vdW-DF2 in 2 if every adsorbate crowds every other), and wrongly in 3 of the 11 that didn't. It was off by 78 K (16%; +58 K) in 18 lowest reported temperatures of growth, against 47 K for guessing, and by 267 K (50%; +255 K) in 8 of decomposition, or 126 K (24%; +37 K) with graphite, against 86 K. Temperatures outside 50 to 650 °C count as those ends, and without graphite 9 of the 15 precursors didn't decompose below 650 °C. Most of the processes that grew the metal burn the ligands of Ru, Rh or Ir, and none confirms the model's growth from a chloride, or of a silicide or an aluminide.", "Against the tabulated enthalpies of 26 whole reactions of 12 precursors (halides, carbonyls and RuO₄), for each molecule of precursor, the mean absolute error was 1.57 eV (47% of the mean size) in rev-vdW-DF2, 1.59 (47%) in r²SCAN+rVV10, 1.94 (57%) in optB88-vdW and 1.76 (52%) in RPBE. Every one was too far uphill in every method, so the methods' spread doesn't show this error. VASP repeated three of them in all but RPBE, and was a further 0.05 to 0.36 eV uphill (2% to 13% of the error). In rev-vdW-DF2, 93 differences between them of over 0.3 eV (5.1 on average) were 15% off, and 95% had the right sign. So rev-vdW-DF2 missed our pass mark (0.5 eV and 15%). For 3 that burn two precursors' ligands, the mean absolute error was 5.53 eV (8.9% of the mean size) in rev-vdW-DF2, 4.46 (7.1%) in r²SCAN+rVV10, 5.67 (9.1%) in optB88-vdW and 4.88 (7.8%) in RPBE. So rev-vdW-DF2 missed our pass mark (the same).", "Against 15 barriers of small molecules on Ru, Rh, Ir and NiAl, derived from measurements (three are those of functionals that match molecular beams, one of them RPBE), the mean absolute error was 0.41 eV (46% of the mean size) in rev-vdW-DF2, 0.50 (55%) in r²SCAN+rVV10, 0.35 (39%) in optB88-vdW and 0.16 (18%) in RPBE. On average rev-vdW-DF2 put the 7 from the gas 0.56 eV (77%) too low, the 5 splittings on the surface 0.29 eV (31%) too low and the 3 recombinations 0.28 eV (22%) too high. In rev-vdW-DF2, 29 differences between them of over 0.2 eV (0.87 on average) were 58% off, and 86% had the right sign. So rev-vdW-DF2 missed our pass mark (0.2 eV and 25%, with differences under 50% off and 85% right in sign). RPBE met it. Trends between faces are barely tested. No measured case had a halogen, a precursor or a large ligand, or was on Mo or a silicide.", "Against 9 binding energies of H, O and small molecules on Ru, Rh and Ir, derived from measurements, the mean absolute error was 0.33 eV (29% of the mean size) in rev-vdW-DF2, 0.49 (43%) in r²SCAN+rVV10, 0.33 (29%) in optB88-vdW and 0.29 (25%) in RPBE. In rev-vdW-DF2, all of them were too strong. RPBE's error is mostly that of NH₃ and two alkanes, which it binds too weakly or not at all. In rev-vdW-DF2, 7 differences between them of over 0.2 eV (0.61 on average) were 25% off, and 100% had the right sign. So rev-vdW-DF2 missed our pass mark (0.2 eV and 25%, with differences under 50% off and 85% right in sign). Trends between faces are barely tested. No measured case had a halogen, a precursor or a large ligand, or was on Mo or a compound."], "this_network": {"fragments": 31, "steps": {"with a saddle": 28, "with no saddle on their lowest proposed path": 2, "dropped, since a fragment of theirs falls apart by itself": 2}, "layers": 6}, "how_steps_are_given": "Each functional's list is the reaction energy and the barrier (electronic, in eV), and log10 of the rate constant per second at 200, 300 and 400 °C. All are for the bare face, and count from reactants that lie apart, so crowding changes them. A rate is the constant times each reactant's coverage, and a landing's is for one site at its dose's pressure. The bonds and the prefactor are rev-vdW-DF2's, and the prefactor goes with the electronic barrier at 300 °C. The lists of fastest steps rank only scissions, chosen transfers and desorption, and not additions or most other reverse steps, which may be faster.", "cycle": {"simulation": "rev-vdW-DF2's at 400 °C", "outcome": "no growth of Ru", "route": "A closed route for one unit of film, which doesn't run at any useful rate. It's pieced together from the commonest steps in any of that simulation's cycles, with a preference for taking up a co-reactant and for ordinary by-products. On balance this route takes up no H2.", "net": {"reaction": "Ru(PF3)5(g) + 5/3 O3(g) → Ru(s) + 5 POF3(g)", "electronic energy, and free energy at 200, 300 and 400 °C with each gas at 1 bar, in eV": {"rev-vdW-DF2": [-13.74, -15.24, -15.54, -15.84], "r²SCAN+rVV10": [-15.12, -16.63, -16.93, -17.22], "optB88-vdW": [-13.77, -15.28, -15.58, -15.87], "RPBE": [-13.73, -15.24, -15.54, -15.83]}, "agreement": "The functionals agree on the sign at 300 °C, where they differ by up to 1.39 eV, or 9% of its mean size.", "by_other_methods": {"about": "Enthalpy at 298 K, partly from measurement. The gases and the solid's free atoms are in each method, in Gaussians, with rev-vdW-DF2's vibrations. The atoms condense by their elements' measured enthalpies of sublimation (CRC Handbook, 2000), and a compound forms from its elements in rev-vdW-DF2. It has no spin–orbit coupling, whose lowering of a heavy atom would put deposition further downhill. No rate or simulation uses it. Against the tabulated enthalpies of 12 reductions of gaseous halides and oxides by H₂, the mean absolute error was 0.46 eV (20% of the mean size) in ωB97M-V, 0.55 (23%) in ωB97M(2) and 0.35 (15%) in CCSD(T). So ωB97M-V missed our pass mark (0.5 eV and 15%). On the 26 reactions by which the slabs' methods were checked, the mean absolute error was 0.72 eV (21% of the mean size) in ωB97M-V, 0.85 (25%) in ωB97M(2) and 0.32 (9.4%) in CCSD(T). On the 3 that burn ligands, the mean absolute error was 1.68 eV (2.7% of the mean size) in ωB97M-V, 1.68 (2.7%) in ωB97M(2) and 0.32 (2.1%) in CCSD(T) (on the 1 that gave a value). No scored case had Rh or Ir.", "enthalpy_at_25_°C_eV": {"CCSD(T)": -15.67, "ωB97M-V": -15.53, "ωB97M(2)": -15.04}}}, "doses": [{"dose": "Ru(PF3)5", "sum": "Ru(PF3)5(g) → Ru(s) + 15 F* + 5 P*", "steps": [{"step": "Ru(PF3)5(g) → Ru(PF3)5*", "rev-vdW-DF2": [-0.51, 0.0, 3.5, 2.9, 2.4], "r²SCAN+rVV10": [-0.79, 0.0, 3.5, 3.5, 3.5], "optB88-vdW": [-0.74, 0.0, 3.5, 3.5, 3.5], "RPBE": [0.42, 0.42, -6.3, -5.2, -4.5]}, {"step": "Ru(PF3)5* → Ru(PF3)4* + PF3*", "rev-vdW-DF2": [-2.85, 0.44, 6.7, 7.5, 8.1], "r²SCAN+rVV10": [-3.44, 0.15, 9.8, 10.0, 10.2], "optB88-vdW": [-2.67, 0.4, 7.1, 7.8, 8.3], "RPBE": [-1.14, 1.64, -6.1, -3.1, -1.0], "bonds_at_the_saddle": "Ru–P 2.33 Å", "log10_prefactor": 11.4}, {"step": "Ru(PF3)4* → Ru(PF3)3* + PF3*", "rev-vdW-DF2": [-1.27, 0.03, 11.9, 11.9, 11.9], "r²SCAN+rVV10": [-1.18, 0.01, 12.0, 12.1, 12.1], "optB88-vdW": [-1.29, 0.05, 11.7, 11.7, 11.8], "RPBE": [-1.86, 0.07, 11.4, 11.5, 11.6], "bonds_at_the_saddle": "Ru–P 2.37 Å", "log10_prefactor": 12.2}, {"step": "Ru(PF3)3* → Ru(PF3)2* + PF3*", "rev-vdW-DF2": [-0.15, 0.42, 8.2, 8.9, 9.5], "r²SCAN+rVV10": [-0.29, 0.38, 8.6, 9.3, 9.8], "optB88-vdW": [-0.1, 0.4, 8.3, 9.0, 9.6], "RPBE": [0.03, 0.57, 6.5, 7.5, 8.3], "bonds_at_the_saddle": "Ru–P 3.30 Å", "log10_prefactor": 12.6}, {"step": "Ru(PF3)2* → Ru(PF3)* + PF3*", "rev-vdW-DF2": [-0.6, 8.4, 9.1, 9.6], "r²SCAN+rVV10": [-0.61, 0.47, 7.4, 8.3, 8.9], "optB88-vdW": [-0.58, 0.35, 8.8, 9.4, 9.9], "RPBE": [-0.52, 0.31, 9.1, 9.7, 10.1], "bonds_at_the_saddle": "Ru–P 3.33 Å", "log10_prefactor": 12.5}, {"step": "Ru(PF3)* → Ru* + PF3*", "rev-vdW-DF2": [-0.04, 0.44, 8.1, 8.9, 9.5], "r²SCAN+rVV10": [0.0, 0.52, 7.3, 8.3, 8.9], "optB88-vdW": [-0.04, 0.46, 7.9, 8.8, 9.4], "RPBE": [-0.13, 0.47, 7.9, 8.7, 9.3], "bonds_at_the_saddle": "Ru–F 3.34 Å", "log10_prefactor": 12.8}, {"step": "PF3* → PF2* + F*", "times": "5", "rev-vdW-DF2": [-0.05, 0.91, 3.2, 4.9, 6.1], "r²SCAN+rVV10": [-0.09, 0.92, 3.1, 4.8, 5.9], "optB88-vdW": [-0.01, 0.94, 2.9, 4.6, 5.8], "RPBE": [0.13, 1.07, 1.5, 3.5, 4.9], "bonds_at_the_saddle": "F–P 2.11 Å", "log10_prefactor": 12.9}, {"step": "PF2* → PF* + F*", "times": "5", "rev-vdW-DF2": [-0.2, 0.62, 6.5, 7.6, 8.4], "r²SCAN+rVV10": [-0.28, 0.7, 5.6, 6.9, 7.8], "optB88-vdW": [-0.19, 0.62, 6.5, 7.7, 8.5], "RPBE": [-0.06, 0.73, 5.4, 6.7, 7.6], "bonds_at_the_saddle": "P–F 2.14 Å", "log10_prefactor": 13.1}, {"step": "PF* → F* + P*", "times": "5", "rev-vdW-DF2": [0.04, 0.87, 4.0, 5.6, 6.7], "r²SCAN+rVV10": [-0.04, 0.96, 3.0, 4.8, 6.0], "optB88-vdW": [-0.01, 0.82, 4.6, 6.1, 7.1], "RPBE": [0.21, 0.98, 2.9, 4.7, 5.9], "bonds_at_the_saddle": "F–P 2.16 Å", "log10_prefactor": 13.3}, {"step": "Ru* → Ru(s)", "reaction_energy_eV": {"rev-vdW-DF2": -1.34, "r²SCAN+rVV10": -1.37, "optB88-vdW": -1.26, "RPBE": -1.24}}]}, {"dose": "O3", "sum": "5/3 O3(g) + 15 F* + 5 P* → 5 POF3(g)", "steps": [{"step": "O3(g) → O2* + O*", "times": "5/3", "note": "No minimum was found for O3*, whose pieces stand for it.", "rev-vdW-DF2": [-5.37, 0.0, 5.1, 5.0, 5.0], "r²SCAN+rVV10": [-5.83, 0.0, 5.1, 5.0, 5.0], "optB88-vdW": [-5.46, 0.0, 5.1, 5.0, 5.0], "RPBE": [-4.38, 0.0, 5.1, 5.0, 5.0]}, {"step": "O2* → 2 O*, with no saddle by assumption", "times": "5/3", "note": "Many starts of O2* fell apart as they relaxed on the learned potential PET-MAD, so the simulation lets it split and rejoin with no saddle, beside any path that has one. DFT didn't test that.", "reaction_energy_eV": {"rev-vdW-DF2": -5.12, "r²SCAN+rVV10": -5.59, "optB88-vdW": -5.11, "RPBE": -4.73}}, {"step": "O* + P* → PO*", "times": "5", "rev-vdW-DF2": [0.83, 1.58, -3.3, -0.4, 1.7], "r²SCAN+rVV10": [0.94, 1.82, -5.9, -2.5, -0.1], "optB88-vdW": [0.81, 1.57, -3.3, -0.3, 1.7], "RPBE": [0.45, 1.5, -2.5, 0.3, 2.2], "bonds_at_the_saddle": "O–P 2.00 Å", "log10_prefactor": 13.5}, {"step": "PO* + F* → PFO*", "times": "5", "rev-vdW-DF2": [-0.2, 0.67, 5.6, 6.8, 7.7], "r²SCAN+rVV10": [-0.17, 0.8, 4.1, 5.6, 6.7], "optB88-vdW": [-0.17, 0.65, 5.7, 6.9, 7.8], "RPBE": [-0.16, 0.64, 5.9, 7.1, 7.9], "bonds_at_the_saddle": "P–F 2.26 Å", "log10_prefactor": 12.7}, {"step": "PFO* + F* → PF2O*", "times": "5", "rev-vdW-DF2": [-0.16, 0.71, 5.3, 6.6, 7.6], "r²SCAN+rVV10": [-0.16, 0.81, 4.2, 5.7, 6.8], "optB88-vdW": [-0.17, 0.68, 5.6, 6.9, 7.8], "RPBE": [-0.22, 0.68, 5.6, 6.9, 7.8], "bonds_at_the_saddle": "P–F 2.55 Å", "log10_prefactor": 12.9}, {"step": "PF2O* + F* → POF3*", "times": "5", "note": "Its lowest proposed path had no saddle. Any further barrier is the height of a pose on that path over the lowest one.", "rev-vdW-DF2": [0.89, 0.89, 3.0, 4.7, 6.0], "r²SCAN+rVV10": [1.06, 1.06, 1.3, 3.3, 4.8], "optB88-vdW": [0.89, 0.89, 3.1, 4.8, 6.0], "RPBE": [0.84, 0.84, 3.6, 5.2, 6.4], "log10_prefactor": 12.6}, {"step": "POF3* → POF3(g)", "times": "5", "rev-vdW-DF2": [0.94, 0.94, 6.8, 8.4, 9.5], "r²SCAN+rVV10": [1.06, 1.06, 5.5, 7.4, 8.6], "optB88-vdW": [0.96, 0.96, 6.6, 8.3, 9.4], "RPBE": [-0.01, 0.0, 13.0, 13.1, 13.1], "log10_prefactor": 16.7}]}]}, "competing_reactions": {"fastest_steps_of_each_reactant_and_ligand": {"Ru(PF3)5*": [{"step": "Ru(PF3)5* → Ru(PF3)5(g)", "rev-vdW-DF2": [0.51, 0.51, 13.0, 13.1, 13.1], "r²SCAN+rVV10": [0.79, 0.79, 10.0, 11.2, 12.1], "optB88-vdW": [0.74, 0.74, 10.5, 11.6, 12.4], "RPBE": [-0.42, 0.0, 13.0, 13.1, 13.1], "log10_prefactor": 17.5}, {"step": "Ru(PF3)5* → Ru(PF3)4* + PF3*", "values": "as above"}], "H2*": [{"step": "H2* → 2 H*", "rev-vdW-DF2": [-0.71, 0.04, 13.0, 13.1, 13.1], "r²SCAN+rVV10": [-0.77, 0.02, 13.0, 13.1, 13.1], "optB88-vdW": [-0.67, 0.05, 13.0, 13.1, 13.1], "RPBE": [-0.66, 0.04, 13.0, 13.1, 13.1], "bonds_at_the_saddle": "H–H 1.18 Å", "log10_prefactor": 13.4}, {"step": "H2* → H2(g)", "rev-vdW-DF2": [0.52, 0.52, 9.1, 9.9, 10.5], "r²SCAN+rVV10": [0.69, 0.69, 7.3, 8.5, 9.3], "optB88-vdW": [0.44, 0.44, 9.9, 10.6, 11.1], "RPBE": [0.28, 0.28, 11.6, 12.0, 12.3], "log10_prefactor": 14.5}], "PF3*": [{"step": "PF3* → PF2* + F*", "values": "as above"}, {"step": "PF3* → PF3(g)", "rev-vdW-DF2": [1.81, 1.81, -1.8, 1.3, 3.5], "r²SCAN+rVV10": [2.24, 2.24, -6.4, -2.5, 0.3], "optB88-vdW": [1.8, 1.8, -1.7, 1.5, 3.6], "RPBE": [1.21, 1.21, 4.6, 6.6, 8.0], "log10_prefactor": 17.2}]}, "the_precursor_alone": {"about": "One dose and purge of the precursor on the clean face at 400 °C, in rev-vdW-DF2's simulation.", "gases_given_off_less_taken_up_per_nm2": {"Ru(PF3)5(g)": -0.051}, "left_on_each_nm2": {"F*": 0.75, "P*": 0.24}, "one_of_its_routes": "Ru(PF3)5(g) → Ru(s) + 15 F* + 5 P*", "steps": [{"step": "Ru(PF3)5(g) → Ru(PF3)5*", "values": "as above"}, {"step": "Ru(PF3)5* → Ru(PF3)4* + PF3*", "values": "as above"}, {"step": "Ru(PF3)4* → Ru(PF3)3* + PF3*", "values": "as above"}, {"step": "Ru(PF3)3* → Ru(PF3)2* + PF3*", "values": "as above"}, {"step": "Ru(PF3)2* → Ru(PF3)* + PF3*", "values": "as above"}, {"step": "Ru(PF3)* → Ru* + PF3*", "values": "as above"}, {"step": "PF3* → PF2* + F*", "times": "5", "values": "as above"}, {"step": "PF2* → PF* + F*", "times": "5", "values": "as above"}, {"step": "PF* → F* + P*", "times": "5", "values": "as above"}, {"step": "Ru* → Ru(s)", "values": "as above"}]}, "by_thermodynamics": {"about": "Each reactant's most favourable overall reaction by itself or with the film, whatever its rate, among the calculated solids and this network's gases, by rev-vdW-DF2's free energy at 300 °C.", "Ru(PF3)5": {"reaction": "Ru(PF3)5(g) → Ru(s) + 5 PF3(g)", "electronic energy, and free energy at 200, 300 and 400 °C with each gas at 1 bar, in eV": {"rev-vdW-DF2": [2.3, -1.19, -1.85, -2.49], "r²SCAN+rVV10": [3.52, 0.03, -0.62, -1.26], "optB88-vdW": [2.31, -1.18, -1.83, -2.47], "RPBE": [1.59, -1.9, -2.55, -3.19]}, "agreement": "The functionals agree on the sign at 300 °C, where they differ by up to 1.93 eV, or 113% of its mean size."}, "O3": {"reaction": "3/2 Ru(s) + O3(g) → 3/2 RuO2(s)", "electronic energy, and free energy at 200, 300 and 400 °C with each gas at 1 bar, in eV": {"rev-vdW-DF2": [-6.59, -5.51, -5.3, -5.09], "r²SCAN+rVV10": [-7.4, -6.32, -6.11, -5.9], "optB88-vdW": [-7.05, -5.96, -5.75, -5.54], "RPBE": [-5.23, -4.15, -3.94, -3.73]}, "agreement": "The functionals agree on the sign at 300 °C, where they differ by up to 2.17 eV, or 41% of its mean size."}, "H2": "none"}, "decomposition_in_the_gas": {"method": "Single points in Gaussian bases in our DFT code, on PBE0-D3(BJ) structures, for the single steps that a search with the learned potential OrbMol-v2 found likeliest. Saddles have transition-state theory's rates, and bonds that break without one a ceiling, from rejoining at every collision. The rates are for 10 Pa of the vapour in 100 Pa of N2, and are forward ones alone, so less is lost where the products rejoin. Surfaces, chains and routes of several steps aren't counted, and can be far faster. Against 5 measured rates of silanes' and aluminium alkyls' eliminations at high pressure, the rates were off by a mean factor of 18.1 in ωB97M-V, 19.8 in PBE0-D3(BJ) and 86.0 in r²SCAN-D4. As free-energy barriers, in ωB97M-V, 8 differences between them of over 0.2 eV (0.68 on average) were 29% off, and 100% had the right sign. So ωB97M-V missed our pass mark (tenfold, with differences under 50% off and 85% right in sign). No transition metal's rate was checked, nor the slowing at low pressure. These rates aren't in the simulation.", "Ru(PF3)5": {"fastest_at_400_°C": "Ru(PF3)5 → Ru(PF3)4 + PF3", "log10 of a ceiling on the calculated channels' forward rate per second at 200, 300 and 400 °C": {"ωB97M-V": [0.1, 3.6, 5.9], "PBE0-D3(BJ)": [-0.6, 3.0, 5.4], "r²SCAN-D4": [-0.4, 3.1, 5.6], "ωB97M(2)": [-1.1, 2.5, 5.1], "CCSD(T)": [0.0, 3.5, 5.9]}}, "O3": {"fastest_at_400_°C": "O3 → O2 + O", "log10 of a ceiling on the calculated channels' forward rate per second at 200, 300 and 400 °C": {"ωB97M-V": [0.5, 1.8, 2.7], "PBE0-D3(BJ)": [0.5, 1.8, 2.7], "r²SCAN-D4": [-1.4, 0.2, 1.4], "ωB97M(2)": [0.3, 1.6, 2.5], "CCSD(T)": [-1.6, 0.1, 1.3]}}, "H2": {"fastest_at_400_°C": "H2 → 2 H", "log10 of a ceiling on the calculated channels' forward rate per second at 200, 300 and 400 °C": {"ωB97M-V": [-39.8, -31.6, -25.8], "PBE0-D3(BJ)": [-38.0, -30.1, -24.5], "r²SCAN-D4": [-39.4, -31.3, -25.6], "ωB97M(2)": [-39.8, -31.6, -25.8], "CCSD(T)": [-40.2, -31.9, -26.1]}}}}, "simulated_growth": {"about": "Simulated every 25 °C. Growth is the metal's atoms a nm² in the last cycle, and counts from 0.15. It's unlimited, as in chemical vapour deposition, if it's over 30 or if a dose of the precursor by itself still deposits over a quarter as much after 200 to 1,900 s of it, on the shared steps, which lack any traps or routes that this cycle's add. That deposit may then still be changing, by tenfold or more. What one reactant deposits otherwise is named at about that share, and etching is a net loss of the metal. Such rates assume an endless supply of gas. Self-limited growth needn't be saturated, since the cycle may clear the residues that stop a reactant by itself. A window is where growth is self-limited, the metal's share of the deposit is within 9 at.% of the film's, the precursor doesn't go on depositing with its residues, and no foreign solid is named. One is named only if it's favoured at the end of every dose (in unlimited growth, of the precursor's), among the elements and the incomplete set of compounds, nearly all binary, that were calculated. The face also has to hold over one atom a nm² of each of its foreign elements, even if only in whole ligands, so a solid may be favoured within a window too. Of several, the one that gains most for each of its atoms is named, though another may be more stable. All four functionals put every checked deposition from a halide, a carbonyl or RuO4 too far uphill, by about half of its enthalpy's mean size, so a lack of growth, or etching, may be false even where they agree.", "doubt": "Up to 400 °C the film is etched as RuO4 in only some functionals (350 to 400 °C in RPBE), so that may be their error.", "rev-vdW-DF2": {"outcomes": {"50 to 125 °C": "no growth of Ru, with solid RuO2 favoured", "150 to 550 °C": "no growth of Ru", "575 to 650 °C": "etching"}, "°C": [100, 150, 200, 250, 300, 350, 400], "Ru in a cycle": [0, 0, 0, 0, 0, 0, 0], "Ru from the precursor alone": [0, 0, 0, 0, 0, 0, 0.0098], "still_changing_in_the_last_cycle": "475 to 525 °C", "at_400_°C_where_the_cycles_give_no_growth": {"left_on_each_nm2": {"O*": 2.5, "P*": 1.8}, "most_limiting_step": "The face is still slowly filling with P, of which the doses remove less than they bring."}}, "r²SCAN+rVV10": {"outcomes": {"50 to 175 °C": "no growth of Ru, with solid RuO2 favoured", "200 to 525 °C": "no growth of Ru", "550 to 650 °C": "unlimited growth"}, "°C": [100, 150, 200, 250, 300, 350, 400], "Ru in a cycle": [0, 0, 0, 0, 0, 0, 0], "Ru from the precursor alone": [0, 0, 0, 0, 0.005, 0.017, 0.05], "still_changing_in_the_last_cycle": "500 to 650 °C", "earlier_cycles_that_did_grow_where_the_last_doesn't,_if_ten_or_more": {"400 °C": 13}, "at_400_°C_where_the_cycles_give_no_growth": {"left_on_each_nm2": {"P*": 4.9, "O*": 2.9}, "most_limiting_step": "The face is still slowly filling with P, of which the doses remove less than they bring."}}, "optB88-vdW": {"outcomes": {"50 to 150 °C": "no growth of Ru, with solid RuO2 favoured", "175 to 475 °C": "no growth of Ru", "500 °C": "unlimited growth", "525 to 575 °C": "no growth of Ru", "600 to 650 °C": "unlimited growth"}, "°C": [100, 150, 200, 250, 300, 350, 400], "Ru in a cycle": [0, 0, 0, 0, 0, 0, 0.011], "Ru from the precursor alone": [0, 0, 0, 0.0085, 0.038, 0.11, 0.23], "still_changing_in_the_last_cycle": "400 to 650 °C", "earlier_cycles_that_did_grow_where_the_last_doesn't,_if_ten_or_more": {"375 °C": 13, "400 °C": 22}, "at_400_°C_where_the_cycles_give_no_growth": {"left_on_each_nm2": {"O*": 3.2, "P*": 2.9}, "most_limiting_step": "None was confirmed. Making Ru(PF3)5* → Ru(PF3)4* + PF3* ten times faster both ways raises the growth a few cycles later from 0.009 to 0.067, the most of 1 tried that pile up no residue, but that gain fades. Over the last 20 of 200 more cycles the mean growth is 0.00038 with that haste, and 7.9e-05 without. No other step was followed so long."}}, "RPBE": {"outcomes": {"50 to 150 °C": "no growth of Ru, with solid RuO2 favoured", "175 to 325 °C": "no growth of Ru", "350 to 650 °C": "etching"}, "°C": [100, 150, 200, 250, 300, 350, 400], "Ru in a cycle": [0, 0, 0, 0, 0, -0.17, -1.1], "Ru from the precursor alone": [0, 0, 0, 0, 0, 0, 0], "at_325_°C_where_the_cycles_give_no_growth": {"left_on_each_nm2": {"O*": 3.6}}}, "rev-vdW-DF2, if every adsorbate crowds every other": {"50 to 350 °C": "no growth of Ru, with solid RuO2 favoured", "375 to 550 °C": "no growth of Ru", "575 to 650 °C": "etching"}}, "one_simulated_cycle": {"about": "Cycle 100 of rev-vdW-DF2's simulation at 400 °C, on each nm². Only the largest amounts are given.", "doses": [{"dose": "Ru(PF3)5", "gases_given_off_less_taken_up": {}, "left_after_its_purge": {"O*": 2.5, "P*": 1.8}}, {"dose": "O3", "gases_given_off_less_taken_up": {"O2(g)": 22000000, "O3(g)": -15000000}, "left_after_its_purge": {"O*": 16, "PO*": 1.8}}, {"dose": "H2", "gases_given_off_less_taken_up": {"H2(g)": -15, "H2O(g)": 15, "HF(g)": 0.016}, "left_after_its_purge": {"O*": 2.5, "P*": 1.8}}], "atoms_still_piling_up_in_each_cycle": {"P": 0.0053}}, "simulated_window_up_to_400_°C": {"rev-vdW-DF2": "none", "r²SCAN+rVV10": "none", "optB88-vdW": "none", "RPBE": "none", "agreement": "No functional has one.", "rev-vdW-DF2, if every adsorbate crowds every other": "none"}}